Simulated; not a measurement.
{"formula": "Hf2Ag", "space_group": "I4/mmm", "property": "vacancy", "of": {"defect": "Ag vacancy", "charge": 0}, "method": {"name": "r²SCAN supercell, relaxed in a fixed cell", "program": "dft", "known_error": "In 25 pure metals the vacancy's energy was 0.3 eV from the measured one on average and up to 1.1 eV off; no alloy or metallic compound was checked, and of magnetic compounds only two oxides, whose O vacancies were 0.3 and 0.9 eV too high."}, "notes": ["It is in a supercell of 54 atoms that repeats every 9.6 Å.", "In the compound the chemical potential of Ag is at most its element's, and wherever it is lower, the vacancy costs less by as much.", "The values leave out spin–orbit coupling."], "structure": {"cell": {"a": 3.206, "c": 11.943}, "sites": [["Hf", "4e", 0, 0, 0.3353], ["Ag", "2a", 0, 0, 0]], "relaxed_in": "r²SCAN", "starting_structure": "a calculated one from the Materials Project"}, "values": {"formation_energy_with_its_atom_put_in_its_element_eV": 1.57, "the_same_with_no_atom_moved_eV": 1.66, "element_as": "fcc Ag (space group Fm-3m)", "change_of_net_moment_muB": 0.0}, "ground_state": {"method": "r²SCAN", "program": "dft", "energy_above_hull_meV_per_atom": 0, "magnetic_order": "none"}, "notes_on_the_results": {"notes": ["Relaxing moves the nearest atoms: 8 Hf by 0.05 Å inwards; 4 Ag by 0.06 Å outwards.", "A learned potential (PET-OMat) gave DFT its first guess, and found no other low minimum by pushing the atoms around this vacancy."]}, "run_times": {"this_property": ["The learned potential PET-OMat, relaxations of a supercell with a vacancy (53 atoms, 1 defect position): 40 s on 16 vCPUs (AMD EPYC).", "r²SCAN relaxation in a fixed cell, 2 runs (3×3×3 k-mesh, 4 steps): 33 s (54 atoms) and 34 s (53 atoms) on 16 vCPUs (AMD EPYC).", "r²SCAN single point, 4 runs (53 atoms): from 26 s (3×3×3 k-mesh) to 2.0 min (150 k-points) on 16 vCPUs, summing to 4.0 min.", "r²SCAN single point, 2 runs (3 atoms): 6 s (486 k-points) and 12 s (2,700 k-points) on 4 vCPUs (AMD EPYC).", "Together these used 94 vCPU-minutes.", "Its runs, timed or not, include those on the perfect crystal, but not any shared ones behind its element's energy."]}}